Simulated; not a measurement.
{"formula": "Co(AsF3)2(AsF6)2", "space_group": "P2_1/c", "property": "effective masses", "method": {"name": "r²SCAN+U+rVV10 without spin–orbit coupling or phonons, as the bare bands' conductivity masses, averaged over each edge's carriers at 300 K", "program": "The DFT code and BoltzTraP2 26.3.1"}, "notes": ["A carrier's mass is the harmonic mean over directions.", "The distance to the next band is the least at one k-point, among the states within 0.1 eV of the edge.", "A density-of-states mass is that of one band with both spins which would hold as many carriers.", "The moments are held in their order, which a real crystal may have lost at 300 K. Another order, even of nearly the same energy, can halve or double a heavy mass.", "Values are capped at 50 mₑ. A heavier mass is only rough, and the interpolation's noise can make it far too light.", "These masses can depend strongly on the U, and with the same U two codes differed by a quarter in one of our tests. Real carriers in such a crystal may hop as small polarons, which are left out.", "The remaining notes are on the crystal's structure and ground state.", "In our tests on five chlorides and bromides, the gap in r²SCAN with a U was up to 1.5 eV too narrow. We have tested no fluoride, whose gap may be several eV too narrow.", "r²SCAN+U+rVV10 can choose the wrong magnetic order, or give one to a crystal that really has none."], "caution": "Some of these results are doubtful; see the notes after them.", "structure": {"cell": {"a": 7.111, "b": 12.17, "c": 9.783, "beta": 133.21}, "sites": [["Co", "2a", 0, 0, 0], ["As", "2b", 0.5, 0, 0], ["As", "2d", 0.5, 0, 0.5], ["As", "4e", 0.0831, 0.2083, 0.5542], ["F", "4e", 0.0239, 0.1581, 0.9465], ["F", "4e", 0.0552, 0.7499, 0.3641], ["F", "4e", 0.2039, 0.0392, 0.2714], ["F", "4e", 0.2143, 0.0447, 0.7843], ["F", "4e", 0.3283, 0.5437, 0.5632], ["F", "4e", 0.3283, 0.5432, 0.0553], ["F", "4e", 0.3889, 0.2464, 0.7536], ["F", "4e", 0.4549, 0.6265, 0.4059], ["F", "4e", 0.4805, 0.6288, 0.92]], "relaxed_in": "r²SCAN+U+rVV10 (U = 2.3 eV on Co)", "starting_structure": "a calculated one from the Materials Project"}, "values": {"electron_mass_mₑ": "over 50", "electron_masses_by_direction_mₑ": {"at 18° from the normal to the bc plane": "over 50", "along b": "over 50", "at 18° from c": "over 50"}, "electron_mass_within_layers_mₑ": "over 50", "electron_density_of_states_mass_mₑ": 22, "effective_density_of_conduction_states_at_300_K_per_cm3": 2.6e+21, "conduction_bottom_at": "Γ", "distance_to_the_next_conduction_band_of_its_spin_eV": 0.0, "distance_to_the_conduction_bottom_of_the_other_spin_eV": 0.89, "hole_mass_mₑ": "over 50", "hole_masses_by_direction_mₑ": {"at 8° from a": "over 50", "along b": "over 50", "at 8° from the normal to the ab plane": "over 50"}, "hole_mass_within_layers_mₑ": "over 50", "hole_density_of_states_mass_mₑ": 20, "effective_density_of_valence_states_at_300_K_per_cm3": 2.2e+21, "valence_top_at": "Γ", "distance_to_the_next_valence_band_of_its_spin_eV": 0.0, "distance_to_the_valence_top_of_the_other_spin_eV": 0.45}, "ground_state": {"method": "r²SCAN+U+rVV10", "program": "dft", "energy_above_hull_meV_per_atom": 0, "magnetic_order": "ferromagnetic", "kind_of_order_is_decided_in_this_method": false}, "notes_on_the_results": {"notes": ["Electrons, whose edge lies at Γ: 2100 mₑ at 18° from the normal to the bc plane, 2600 along b and 7200 at 18° from c, with a harmonic mean of 3000. Within the layers the mass runs from 2100 mₑ at 18° from the normal to the bc plane to 7200 at 18° from c, with a harmonic mean of 3300. Their density-of-states mass, that of one band with both spins which would hold as many carriers as all their valleys do, is 21.8 mₑ. At the edge's own wavevector, the next band of its spin lies 0.01 eV higher. Among the states within 0.1 eV of the edge, that vertical distance falls to zero. The other spin's edge lies about 0.89 eV higher.", "Holes, whose edge lies at Γ: 320 mₑ at 8° from a, 330 along b and 370 at 8° from the normal to the ab plane, with a harmonic mean of 340. Within the layers the mass runs from 320 mₑ at 8° from a to 370 at 8° from the normal to the ab plane, with a harmonic mean of 340. Their density-of-states mass, that of one band with both spins which would hold as many carriers as all their valleys do, is 19.6 mₑ. At the edge's own wavevector, the next band of its spin lies 0.02 eV lower. Among the states within 0.1 eV of the edge, that vertical distance falls to zero. The other spin's edge lies about 0.45 eV lower.", "The remaining notes are on the crystal's structure and ground state.", "The magnetic order is undecided, since the lowest states are too close to rank with confidence. The spins lie 7.1 Å or more apart and hardly couple, so they would be paramagnetic at all but the lowest temperatures."], "on_the_method": {"known_error": "We have no test on magnets or on bands as narrow as its electrons' and holes', whose masses depend strongly on the functional and the U, and whose real carriers often hop as small polarons."}}, "run_times": {"this_property": ["r²SCAN+U+rVV10 single point with band energies, 6 runs (46 atoms, 72 k-points, spin-polarised): from 55 s (bands at 24 k-points) to 3.2 min (bands at 160 k-points) on 16 vCPUs (AMD EPYC), summing to 14 min.", "BoltzTraP2, band interpolation and Boltzmann transport (46 atoms, 8 bands, 32 irreducible k-points): 3 s on 4 vCPUs (Intel Xeon).", "Together these used 3.8 vCPU-hours."]}}